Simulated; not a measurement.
{"formula": "PuB6", "space_group": "Pm-3m", "property": "surface energy and work function", "of": {"face": "(1 0 0)", "terminations": ["Pu, with B at 0.82 Å beneath it as cut", "B, with 4 B at 1.24 Å beneath it as cut"]}, "method": {"name": "r²SCAN on a slab", "program": "dft", "known_error": "In our r²SCAN tests on four faces of Fe and Ni, work functions were 0.25 to 1.0 eV too low, and Fe's mean surface energy matched measurement; other magnets' are untested."}, "notes": ["The slab was started in the crystal's magnetic order, and no other was tried at the face.", "Its f electrons can settle in other orbitals than the crystal's, which isn't checked directly. In our tests that moved a metal's surface energy by about 0.1 J/m², and made an oxide's far too high.", "The surface stress is rough: in our test on one face of a metal, it went from 0.8 to 1.9 N/m with the mesh and the thickness.", "The moments are sizes, for each element's outermost atoms, however deep those lie. Each is within a sphere whose radius is about 0.4 of its atom's shortest bond, so a change in that bond at the face changes the value by that alone.", "The cut breaks 71.0 Pu–B (3.02 Å) and 5.9 B–B (1.64 Å) bonds per nm², for the two new faces together.", "The slab's two sides differ, so its energy and stress are their means, and any pair of numbers is in the order of the terminations.", "The slab is bare and stoichiometric. A learned potential (PET-OMat) chose its cut and starting positions, from which r²SCAN relaxed it, with its middle held. A reconstruction may have been missed, and no other thickness was tried.", "The values leave out spin–orbit coupling.", "The remaining notes are on the crystal's structure and ground state.", "A partly filled 5f shell has several states in r²SCAN, and a calculation can end in one that is up to 0.1 eV per atom above the lowest, with another gap and another ranking of the magnetic orders. In our tests, r²SCAN's volumes for metals with moments on plutonium ran from 6% too small to 10% too large.", "The ground state's moments on plutonium are the spins alone, without the orbital moments that spin–orbit coupling brings. The real moments on plutonium, and their order, may be quite different, and in many such metals they vanish.", "DFT can miss strong correlation in the 5f bands of plutonium, so the real states at the Fermi level may be quite different.", "r²SCAN can give a metal moments that are too large, or that the real one lacks, and can choose the wrong order."], "structure": {"cell": {"a": 4.113}, "sites": [["Pu", "1a", 0, 0, 0], ["B", "6f", 0.1993, 0.5, 0.5]], "relaxed_in": "r²SCAN", "starting_structure": "a measured one from the Crystallography Open Database", "slab": {"atoms": 28, "thickness_A": 16.5, "surface_cell": {"a": 4.11, "b": 4.11, "gamma": 90.0}}}, "values": {"mean_surface_energy_J_per_m2": 2.75, "work_function_eV": [2.61, 4.03], "mean_tensile_surface_stress_averaged_over_directions_N_per_m": -1.1, "outer_atoms_move_out_from_slab_middle_A": [{"Pu": -0.35}, {"B": -0.24}], "moment_within_spheres_of_topmost_atoms_μB": [{"Pu": 4.97}, {"Pu": 5.06}], "their_moment_within_spheres_in_the_crystal_μB": [{"Pu": 5.1}, {"Pu": 5.1}]}, "ground_state": {"method": "r²SCAN", "program": "dft", "energy_above_hull_meV_per_atom": 0, "magnetic_order": "antiferromagnetic"}, "notes_on_the_results": {"notes": ["Another cut of this face gives 2.54 J/m².", "The remaining notes are on the crystal's structure and ground state.", "Spin–orbit coupling takes the ground state's density of states at the Fermi level from 0.36 to 0.21 per eV per atom."]}, "run_times": {"this_property": ["The learned potential PET-OMat, first guess at the structure, which DFT may not use (14 atoms): 12 s on 4 vCPUs (AMD EPYC).", "The learned potential PET-OMat, screening and relaxations of candidate slabs, 4 runs: from 62 s (at most 96 atoms, 1 face) to 3.4 min (at most 200 atoms, 2 faces) on 16 vCPUs (AMD EPYC), summing to 8.8 min.", "r²SCAN relaxation in a fixed cell, 3 runs (spin-polarised, cell with vacuum): from 3.7 min (28 atoms, 81 k-points, 7 steps) to 23 min (70 atoms, 28 k-points, 5 steps) on 16 vCPUs (AMD EPYC), summing to 35 min.", "r²SCAN relaxation in a fixed cell (56 atoms, 35 k-points, spin-polarised, cell with vacuum, 5 steps): 37 min on 32 vCPUs (AMD EPYC).", "r²SCAN single point, with its SCF unconverged (70 atoms, 60 k-points, spin-polarised, cell with vacuum): 17 min on 16 vCPUs (AMD EPYC).", "r²SCAN single point (70 atoms, 60 k-points, spin-polarised, cell with vacuum): 32 min on 32 vCPUs (Intel Xeon).", "r²SCAN single point, 7 runs (spin-polarised): from 19 s (14 atoms, 1,568 k-points) to 12 min (56 atoms, 70 k-points, cell with vacuum) on 16 vCPUs (AMD EPYC), summing to 22 min.", "r²SCAN relaxation in a fixed cell, with its SCF unconverged (56 atoms, 35 k-points, spin-polarised, cell with vacuum): 12 min on 16 vCPUs (AMD EPYC).", "Together these used 62 vCPU-hours.", "These runs were for 4 cuts of its faces together."]}}